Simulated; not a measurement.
{"series": "Permittivity and gap: perovskite SrMO₃ with 1 Y for M and 1 Nb for M in 8 formula units, in the lowest arrangement found, stress-free", "what_changes": "M", "about": "These values are gathered from the members' own records, and the series may have further members that aren't given here. A pair of members is compared in the methods that have both. The methods disagree on it if two put it in opposite orders, each by more than any stated margin, and it's otherwise too close to tell if one is within that margin. Signs are counted likewise. A percentage is null where the mean size is within the margin. Agreement between methods doesn't show that they're right.", "quantities": [{"quantity": "1000 over the mean static permittivity", "methods_and_checks": [{"for": ["Hf", "Zr"], "about": "DFT in VASP at 0 K, in small ordered cells, from structures that the learned potential PET-MAD proposed. Each functional has its own relaxations. A ferroelectric cell's permittivity is that of one frozen domain. So a dopant or strain that makes it more polar can lower it here, and yet raise it at room temperature, by bringing the Curie point nearer. No such permittivity has a check against measurements. Of the checks against measurements that bear on such cells, r²SCAN+rVV10 passed 2 and missed 1, as the members' records say. It missed the check of changes with doping and alloying. A doped cell is one arrangement in one shape of cell, either of which can decide the sign of a change."}, {"for": ["Ti"], "about": "DFT in VASP at 0 K, in small ordered cells, from structures that the learned potential PET-MAD proposed. Each functional has its own relaxations. A ferroelectric cell's permittivity is that of one frozen domain. So a dopant or strain that makes it more polar can lower it here, and yet raise it at room temperature, by bringing the Curie point nearer. No such permittivity has a check against measurements. Of the checks against measurements that bear on such cells, r²SCAN+rVV10 passed 2 and missed 3, as the members' records say. It missed the check of changes with doping and alloying. A doped cell is one arrangement in one shape of cell, either of which can decide the sign of a change. Undoped SrTiO₃ is slightly ferroelectric here in r²SCAN+rVV10 and PBEsol, but not in the LDA, so a change that undoes this can raise its permittivity. The real crystal isn't polar even when cold, because of its ions' quantum motion, which is left out here."}], "members": [{"member": "Hf", "note": "As the cell repeats, its added Nb and Y atoms form endless rows of sites under 4 Å apart.", "r²SCAN+rVV10": 25.7, "PBEsol": 23.0, "LDA": 27.4}, {"member": "Ti", "note": "As the cell repeats, its added Nb and Y atoms form endless rows of sites under 4 Å apart. By formal charges, its ions' shifts give a polarisation in µC/cm² of 22.4 in r²SCAN+rVV10, 24.9 in PBEsol and 21.5 in the LDA. Its own record lists a doubt.", "r²SCAN+rVV10": 17.2, "PBEsol": 18.8, "LDA": 15.7}, {"member": "Zr", "note": "As the cell repeats, its added Nb and Y atoms form endless rows of sites under 4 Å apart.", "r²SCAN+rVV10": 19.6, "PBEsol": 17.2, "LDA": 23.4}], "agreement": {"margin": 0.4, "all methods": {"on_each_member's_sign": {"agree": 3, "disagree": 0}, "on_each_pair's_order": {"agree": 2, "disagree": 1}}, "PBEsol against r²SCAN+rVV10": {"on_each_member's_sign": {"agree": 3, "disagree": 0}, "on_each_pair's_order": {"agree": 2, "disagree": 1}, "mean_difference": -1.17, "mean_absolute_difference_as_percent_of_the_mean_size": 10.7, "mean_absolute_difference_in_changes_between_members_as_percent_of_their_mean_size": 50.6}, "LDA against r²SCAN+rVV10": {"on_each_member's_sign": {"agree": 3, "disagree": 0}, "on_each_pair's_order": {"agree": 3, "disagree": 0}, "mean_difference": 1.33, "mean_absolute_difference_as_percent_of_the_mean_size": 11.2, "mean_absolute_difference_in_changes_between_members_as_percent_of_their_mean_size": 62.4}}}, {"quantity": "the permittivity between fields of ±1 MV/cm along the most polarisable axis", "methods_and_checks": [{"for": ["Hf", "Zr"], "about": "DFT in VASP at 0 K, in small ordered cells, from structures that the learned potential PET-MAD proposed. Each functional has its own relaxations. For such cells it has no check against measurements. A doped cell is one arrangement in one shape of cell, either of which can decide the sign of a change."}, {"for": ["Ti"], "about": "DFT in VASP at 0 K, in small ordered cells, from structures that the learned potential PET-MAD proposed. Each functional has its own relaxations. Of the checks against measurements that bear on such cells, r²SCAN+rVV10 passed none and missed 1, as the members' records say. A doped cell is one arrangement in one shape of cell, either of which can decide the sign of a change."}], "members": [{"member": "Hf", "note": "As the cell repeats, its added Nb and Y atoms form endless rows of sites under 4 Å apart.", "r²SCAN+rVV10": 44.2, "PBEsol": 49.7, "LDA": 41.7}, {"member": "Ti", "note": "As the cell repeats, its added Nb and Y atoms form endless rows of sites under 4 Å apart. Its own record lists a doubt.", "r²SCAN+rVV10": 150.0, "PBEsol": 95.1, "LDA": 130.0}, {"member": "Zr", "note": "As the cell repeats, its added Nb and Y atoms form endless rows of sites under 4 Å apart.", "r²SCAN+rVV10": 56.6, "PBEsol": 63.0, "LDA": 48.8}], "agreement": {"margin": 2.9, "all methods": {"on_each_member's_sign": {"agree": 3, "disagree": 0}, "on_each_pair's_order": {"agree": 3, "disagree": 0}}, "PBEsol against r²SCAN+rVV10": {"on_each_member's_sign": {"agree": 3, "disagree": 0}, "on_each_pair's_order": {"agree": 3, "disagree": 0}, "mean_difference": -14.3, "mean_absolute_difference_as_percent_of_the_mean_size": 26.6, "mean_absolute_difference_in_changes_between_members_as_percent_of_their_mean_size": 57.9}, "LDA against r²SCAN+rVV10": {"on_each_member's_sign": {"agree": 3, "disagree": 0}, "on_each_pair's_order": {"agree": 3, "disagree": 0}, "mean_difference": -10.1, "mean_absolute_difference_as_percent_of_the_mean_size": 12.1, "mean_absolute_difference_in_changes_between_members_as_percent_of_their_mean_size": 16.5}}}, {"quantity": "the gap, in eV", "methods_and_checks": ["DFT in VASP at 0 K, in small ordered cells, from structures that the learned potential PET-MAD proposed. Each functional has its own relaxations, but for the hybrids and any G₀W₀, which are on the r²SCAN+rVV10 structures. Of the checks against measurements that bear on such cells, HSE06 passed 1 and missed none, as the members' records say. A doped cell is one arrangement in one shape of cell, either of which can decide the sign of a change."], "members": [{"member": "Hf", "note": "As the cell repeats, its added Nb and Y atoms form endless rows of sites under 4 Å apart.", "r²SCAN+rVV10": 3.36, "PBEsol": 2.91, "LDA": 2.88, "HSE06": 4.46, "dielectric-dependent hybrid": 4.95}, {"member": "Ti", "note": "As the cell repeats, its added Nb and Y atoms form endless rows of sites under 4 Å apart. Its own record lists a doubt.", "r²SCAN+rVV10": 2.55, "PBEsol": 2.22, "LDA": 2.09, "HSE06": 3.66, "dielectric-dependent hybrid": 3.82}, {"member": "Zr", "note": "As the cell repeats, its added Nb and Y atoms form endless rows of sites under 4 Å apart.", "r²SCAN+rVV10": 3.29, "PBEsol": 2.83, "LDA": 2.81, "HSE06": 4.39, "dielectric-dependent hybrid": 4.8}], "agreement": {"margin": 0.02, "all methods": {"on_each_member's_sign": {"agree": 3, "disagree": 0}, "on_each_pair's_order": {"agree": 3, "disagree": 0}}, "PBEsol against r²SCAN+rVV10": {"on_each_member's_sign": {"agree": 3, "disagree": 0}, "on_each_pair's_order": {"agree": 3, "disagree": 0}, "mean_difference": -0.413, "mean_absolute_difference_as_percent_of_the_mean_size": 13.5, "mean_absolute_difference_in_changes_between_members_as_percent_of_their_mean_size": 16.0}, "LDA against r²SCAN+rVV10": {"on_each_member's_sign": {"agree": 3, "disagree": 0}, "on_each_pair's_order": {"agree": 3, "disagree": 0}, "mean_difference": -0.473, "mean_absolute_difference_as_percent_of_the_mean_size": 15.4, "mean_absolute_difference_in_changes_between_members_as_percent_of_their_mean_size": 2.5}, "HSE06 against r²SCAN+rVV10": {"on_each_member's_sign": {"agree": 3, "disagree": 0}, "on_each_pair's_order": {"agree": 3, "disagree": 0}, "mean_difference": 1.1, "mean_absolute_difference_as_percent_of_the_mean_size": 36.0, "mean_absolute_difference_in_changes_between_members_as_percent_of_their_mean_size": 1.2}, "dielectric-dependent hybrid against r²SCAN+rVV10": {"on_each_member's_sign": {"agree": 3, "disagree": 0}, "on_each_pair's_order": {"agree": 3, "disagree": 0}, "mean_difference": 1.46, "mean_absolute_difference_as_percent_of_the_mean_size": 47.5, "mean_absolute_difference_in_changes_between_members_as_percent_of_their_mean_size": 39.5}}}]}